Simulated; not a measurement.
{"formula": "Ba5As2O2", "space_group": "Ima2", "property": "refractive index and optical absorption", "method": {"name": "r²SCAN+rVV10 by independent particles, moved to HSE06's gap, without excitons, local fields, phonons or spin–orbit coupling", "program": "dft", "known_error": "In our tests on 54 crystals with direct gaps over 1.2 eV, it missed the refractive index measured below the gap by 3% on average, while Abbe numbers were about a quarter too high, and absorption near the edge was often only half the measured."}, "notes": ["The onsets share the error of HSE06's gap. In our tests on 150 semiconductors to which it gave 1 to 4 eV, HSE06 missed the measured gap by 0.3 eV on average, and was up to about 1 eV too narrow in ionic ones.", "The remaining notes are on the crystal's structure and ground state.", "The gap in r²SCAN+rVV10 is typically 20 to 30% too narrow, by our tests."], "caution": "Some of these results are doubtful; see the notes after them.", "values": {"refractive_index_at_long_wavelengths": 2.55, "electronic_permittivity": 6.5, "refractive_index_at_589_nm": 3.22, "refractive_index_at_589_nm_by_polarisation": {"along a": 2.97, "along b": 3.45, "along c": 3.24}, "birefringence_at_long_wavelengths": 0.047, "birefringence_at_589_nm": 0.482, "abbe_number": null, "onset_of_direct_absorption_at_1_per_μm_eV": 1.84, "onset_above_band_gap_eV": 0.1, "onset_of_direct_absorption_at_10_per_μm_eV": 2.17, "direct_absorption_at_589_nm_per_μm": 5.4, "efficiency_of_an_ideal_solar_cell_0.5_μm_thick_by_direct_absorption_percent": 24.4}, "structure": {"cell": {"a": 20.949, "b": 7.514, "c": 7.258}, "sites": [["Ba", "4b", 0.25, 0.1224, 0], ["Ba", "8c", 0.0109, 0.2456, 0.1398], ["Ba", "8c", 0.1413, 0.5526, 0.9161], ["As", "8c", 0.1092, 0.5158, 0.3832], ["O", "4a", 0, 0, 0.3949], ["O", "4b", 0.25, 0.0694, 0.3518]], "relaxed_in": "r²SCAN+rVV10", "starting_structure": "a calculated one from the Open Quantum Materials Database"}, "ground_state": {"method": "r²SCAN+rVV10", "program": "dft", "energy_above_hull_meV_per_atom": 21, "magnetic_order": "none"}, "notes_on_the_results": {"notes": ["Every transition is moved up by 0.41 eV, which makes the least direct gap 1.83 eV, as in HSE06. The band gap in HSE06 is 1.74 eV, and without phonons nothing is absorbed between the two.", "The transition across r²SCAN+rVV10's least direct gap, at Γ, is allowed: its Kane energy 2|p|²/m is 1.72 eV, as a mean over polarisations (5.2 along a, 0.00 along b and 0.00 along c). Another strong transition lies only 0.05 eV higher, and isn't counted.", "Some polarisation reaches 1 per μm at 1.83 eV, and at 1.98 eV all of them do, a spread of 0.16 eV. By axis, it is first reached at 1.83 eV along a, 1.98 eV along b and 1.92 eV along c.", "Up to 9 eV, the mean ε₂, smoothed, has peaks of 6.9 at 3.3 eV and 6.6 at 4.5 eV.", "Light of 589 nm lies above the direct gap, so the index there is the real part of a complex one, which we haven't tested and which can change fast with the wavelength. The mean index rises by 0.2163 from 656 to 486 nm, for an Abbe number of 10.3, which doesn't count, since the crystal absorbs at or near those wavelengths.", "Sunlight (AM1.5G) offers 21.4 mA/cm² above the band gap of 1.74 eV, of which a film 500 nm thick on a mirror, with no reflection at its front, absorbs 18.5 by direct transitions. With only the radiative loss of a perfect absorber with that gap, a film's efficiency would be 24.4%."]}, "run_times": {"this_property": ["HSE06 single point with band energies (18 atoms, 32 k-points, bands at 5 k-points): 60 s on 32 vCPUs (AMD EPYC).", "r²SCAN+rVV10 single point with independent-particle optics, 2 runs (18 atoms, 32 k-points): 2.1 min (1 k-point for the optics, 80 empty bands) and 36 min (149 empty bands) on 4 vCPUs (AMD EPYC).", "Together these used 3.1 vCPU-hours."]}}